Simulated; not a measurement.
{"formula": "Gd2C3", "space_group": "I-43d", "property": "Bader charges", "method": {"name": "r²SCAN, with Bader's analysis of the density", "program": "our DFT code", "known_error": "In our tests on over 100 crystals, our DFT code's and VASP's mean charges of an element differed by 0.01 e in the median, and by about 0.3 e at most, in perchlorates, where our DFT code's match a calculation with all the electrons."}, "notes": ["A Bader charge is not an oxidation state: in a salt it's usually smaller, and in an alloy it also counts how the atoms share the space.", "Our own script averages the atoms' charges, and gives any maximum of the density on a bond between two like atoms of a non-metal or metalloid to those atoms.", "Electrons between the atoms, as in an electride, count as an atom's unless the density has a maximum there.", "The remaining notes are on the crystal's structure and ground state.", "r²SCAN can choose the wrong magnetic order in a metal."], "structure": {"cell": {"a": 8.344}, "sites": [["Gd", "16c", 0.0514, 0.0514, 0.0514], ["C", "24d", 0.2956, 0, 0.25]], "relaxed_in": "r²SCAN", "starting_structure": "a calculated one from the Materials Project"}, "values": {"mean_charges_e": {"Gd": 1.59, "C": -1.06}, "mean_basin_volumes_Å3": {"Gd": 16.7, "C": 13.1}}, "ground_state": {"method": "r²SCAN", "program": "our DFT code", "energy_above_hull_meV_per_atom": 23, "magnetic_order": "antiferromagnetic"}, "run_times": {"this_property": ["Our DFT code, r²SCAN single point with Bader charges (20 atoms, 7×7×7 k-mesh, spin-polarised): 46 s on 16 vCPUs (AMD EPYC)."]}}